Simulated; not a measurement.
{"series": "Loss of NHMe from Se(NHMe)Z as a radical, in the gas", "what_changes": "the ligand Z, which stays", "about": "These values are gathered from the members' own records, and the series may have further members that aren't given here. A pair of members is compared in the methods that have both. The methods disagree on it if two put it in opposite orders, each by more than any stated margin, and it's otherwise too close to tell if one is within that margin. Signs are counted likewise. A percentage is null where the mean size is within the margin. Agreement between methods doesn't show that they're right.", "quantities": [{"quantity": "the reaction's enthalpy at 298 K, in kJ/mol", "methods_and_checks": ["Single points, in Gaussian bases, on PBE0-D3(BJ) structures, with shared vibrational and spin–orbit terms. CCSD(T) is in a triple-zeta basis, with MP2's correction to quadruple zeta. A member may never have been made. The check that follows covers only the members that are marked as within it. On 36 measured main-group bond enthalpies (nearly all to H, halogens or alkyls, and none of them to Ga or In), ωB97M-V is off by a mean of 10 kJ/mol (3.1%), and passes the marks that were set beforehand."], "members": [{"member": "SeH(NHMe) (Z = H)", "ωB97M-V": 214.9, "PBE0-D3(BJ)": 214.5, "r²SCAN-D4": 201.5, "ωB97M(2)": 225.9, "CCSD(T)": 218.7}, {"member": "SeMe(NHMe) (Z = Me)", "ωB97M-V": 215.8, "PBE0-D3(BJ)": 213.8, "r²SCAN-D4": 201.2, "ωB97M(2)": 227.4, "CCSD(T)": 220.7}, {"member": "SeCl(NHMe) (Z = Cl)", "ωB97M-V": 242.5, "PBE0-D3(BJ)": 242.9, "r²SCAN-D4": 234.0, "ωB97M(2)": 253.9, "CCSD(T)": 246.1}, {"member": "Se(NHMe)2 (Z = NHMe, methylamido)", "ωB97M-V": 207.0, "PBE0-D3(BJ)": 200.6, "r²SCAN-D4": 187.5, "ωB97M(2)": 217.0, "CCSD(T)": 213.0}], "agreement": {"margin": 4.0, "all methods": {"on_each_member's_sign": {"agree": 4, "disagree": 0}, "on_each_pair's_order": {"agree": 5, "disagree": 0, "too_close_to_tell": 1}}, "PBE0-D3(BJ) against ωB97M-V": {"on_each_member's_sign": {"agree": 4, "disagree": 0}, "on_each_pair's_order": {"agree": 5, "disagree": 0, "too_close_to_tell": 1}, "mean_difference": -2.1, "mean_absolute_difference_as_percent_of_the_mean_size": 1.0, "mean_absolute_difference_in_changes_between_members_as_percent_of_their_mean_size": 20.5}, "r²SCAN-D4 against ωB97M-V": {"on_each_member's_sign": {"agree": 4, "disagree": 0}, "on_each_pair's_order": {"agree": 5, "disagree": 0, "too_close_to_tell": 1}, "mean_difference": -14.0, "mean_absolute_difference_as_percent_of_the_mean_size": 6.4, "mean_absolute_difference_in_changes_between_members_as_percent_of_their_mean_size": 31.8}, "ωB97M(2) against ωB97M-V": {"on_each_member's_sign": {"agree": 4, "disagree": 0}, "on_each_pair's_order": {"agree": 5, "disagree": 0, "too_close_to_tell": 1}, "mean_difference": 11.0, "mean_absolute_difference_as_percent_of_the_mean_size": 5.0, "mean_absolute_difference_in_changes_between_members_as_percent_of_their_mean_size": 4.8}, "CCSD(T) against ωB97M-V": {"on_each_member's_sign": {"agree": 4, "disagree": 0}, "on_each_pair's_order": {"agree": 5, "disagree": 0, "too_close_to_tell": 1}, "mean_difference": 4.57, "mean_absolute_difference_as_percent_of_the_mean_size": 2.1, "mean_absolute_difference_in_changes_between_members_as_percent_of_their_mean_size": 7.7}}}, {"quantity": "the length of the bond that breaks, in Å", "methods_and_checks": ["Relaxed in PBE0-D3(BJ), in the DFT code. On 33 measured gas-phase bond lengths, PBE0-D3(BJ) is off by a mean of 0.009 Å (0.5%), and passes the marks that were set beforehand."], "members": [{"member": "SeH(NHMe) (Z = H)", "PBE0-D3(BJ)": 1.837}, {"member": "SeMe(NHMe) (Z = Me)", "PBE0-D3(BJ)": 1.833}, {"member": "SeCl(NHMe) (Z = Cl)", "PBE0-D3(BJ)": 1.776}, {"member": "Se(NHMe)2 (Z = NHMe, methylamido)", "PBE0-D3(BJ)": 1.832}]}]}